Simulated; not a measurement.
{"formula": "Y3Sc2Rh3", "space_group": "Cmcm", "property": "Bader charges", "method": {"name": "r²SCAN, with Bader's analysis of the density", "program": "our DFT code", "known_error": "In our tests on over 100 crystals, our DFT code's and VASP's mean charges of an element differed by 0.01 e in the median, and by about 0.3 e at most, in perchlorates, where our DFT code's match a calculation with all the electrons."}, "notes": ["Sites are numbered by element in the order of the structure's list, and are given only where an element's atoms differ by 0.05 e or more.", "A Bader charge is not an oxidation state: in a salt it's usually smaller, and in an alloy it also counts how the atoms share the space.", "Our own script averages the atoms' charges, and gives any maximum of the density on a bond between two like atoms of a non-metal or metalloid to those atoms.", "Electrons between the atoms, as in an electride, count as an atom's unless the density has a maximum there."], "values": {"mean_charges_e": {"Y": 1.51, "Sc": 1.35, "Rh": -2.41}, "charges_of_unlike_sites_e": {"Y1": 1.47, "Y2": 1.53, "Rh1": -2.55, "Rh2": -2.34}, "mean_basin_volumes_Å3": {"Y": 17.9, "Sc": 12.2, "Rh": 32.9}}, "structure": {"cell": {"a": 4.04, "b": 12.151, "c": 14.422}, "sites": [["Y", "4c", 0, 0.1679, 0.25], ["Y", "8f", 0, 0.4494, 0.121], ["Sc", "8f", 0, 0.2676, 0.5799], ["Rh", "4c", 0, 0.841, 0.25], ["Rh", "8f", 0, 0.1024, 0.0447]], "relaxed_in": "r²SCAN", "starting_structure": "a calculated one from the Alexandria database"}, "ground_state": {"method": "r²SCAN", "program": "our DFT code", "energy_above_hull_meV_per_atom": 29, "magnetic_order": "none"}, "run_times": {"this_property": ["Our DFT code, r²SCAN single point with Bader charges (16 atoms, 288 k-points): 23 s on 16 vCPUs (AMD EPYC)."]}}